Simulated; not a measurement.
{"formula": "MnFeGe", "space_group": "Pnma", "property": "plasma frequency and Fermi velocity", "method": {"name": "r²SCAN", "program": "The DFT code and BoltzTraP2 26.3.1", "known_error": "In our tests on 28 metals, its plasma frequencies missed the measured ones by 13% in the median and were mostly too high, most of all in the magnets Fe and FeSn, at 1.7 and 2.6 times the measured."}, "notes": ["BoltzTraP2 interpolated the bands from 1521 irreducible k-points. The sums over the Fermi surface are at 300 K, without spin–orbit coupling. The plasma frequency is Drude's, unscreened. All electrons are taken to have one mean free path λ, which isn't calculated. Correlations that make electrons heavier are left out.", "These are the figures of the magnetic order that is given, and can change much with that order.", "The remaining notes are on the crystal's structure and ground state.", "r²SCAN puts the magnetic metals Cr, Fe and Co too low in energy beside many of their compounds, so one that has been made can seem unstable, most of all where that element is among its competing phases.", "r²SCAN can give a metal moments that are too large, or that the real one lacks, and can choose the wrong order.", "r²SCAN's large moments on Mn made several metals' volumes over 5% too large in our tests."], "values": {"plasma_frequency_eV": 3.72, "rms_fermi_velocity_1e5_m_per_s": 3.76, "resistivity_times_mean_free_path_1e-16_ohm_m2": 15.2, "lowest_plasma_frequency_eV": 3.47, "highest_plasma_frequency_eV": 4.01, "resistivity_times_mean_free_path_along_best_axis_1e-16_ohm_m2": 14.7, "resistivity_times_mean_free_path_along_worst_axis_1e-16_ohm_m2": 15.9, "spin_polarisation_of_current_percent": 60}, "structure": {"cell": {"a": 5.175, "b": 3.803, "c": 7.889}, "sites": [["Mn", "4c", 0.1562, 0.25, 0.0735], ["Fe", "4c", 0.0997, 0.25, 0.7343], ["Ge", "4c", 0.1686, 0.25, 0.3949]], "relaxed_in": "r²SCAN", "starting_structure": "a calculated one from the Alexandria database"}, "ground_state": {"method": "r²SCAN", "program": "dft", "energy_above_hull_meV_per_atom": 75, "magnetic_order": "ferromagnetic"}, "notes_on_the_results": {"notes": ["The plasma frequency is 4.01 eV along a, 3.66 along c and 3.47 along b, with a root mean square of 3.72.", "The resistivity times λ is 14.7 × 10⁻¹⁶ Ω m² along b, 15.1 along a and 15.9 along c, with a harmonic mean of 15.2.", "The mean plasma frequency is 3.32 eV for the majority spin and 1.67 eV for the minority spin, which add in squares. In these sums the two spins have 0.28 and 0.21 states per eV and atom, with root-mean-square velocities of 4.46 and 2.57 × 10⁵ m/s. With one relaxation time, the current's spin polarisation is 60%, in favour of the majority spin.", "The remaining notes are on the crystal's structure and ground state.", "The crystal lies 75 meV per atom above another structure of this formula, one built by analogy with a form of MnNiGe, in space group Pnma too but with its atoms arranged differently."]}, "run_times": {"this_property": ["r²SCAN single point with band energies, 11 runs (12 atoms, 560 k-points, spin-polarised): from 28 s (bands at 96 k-points) to 58 s (bands at 320 k-points) on 16 vCPUs (AMD EPYC), summing to 8.3 min.", "BoltzTraP2, band interpolation and Boltzmann transport, 4 runs (12 atoms, 12 bands): from 6 s (96 irreducible k-points) to 27 s (1,521 irreducible k-points) on 4 vCPUs, summing to 50 s.", "Together these used 2.3 vCPU-hours."]}}